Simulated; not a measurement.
{"formula": "Sc2Cr4Si5", "space_group": "Ibam", "property": "electric field gradients and quadrupole couplings", "method": {"name": "r²SCAN", "program": "dft", "known_error": "In our tests on 74 crystals, none a known magnet or with a U, 83 quadrupole couplings lay typically 10% from the measured ones, but small ones can be far off, and in four salts with nearly degenerate d orbitals Fe's Mössbauer splittings were mostly 1.6 to 3 times too large."}, "notes": ["The gradients are for atoms at rest. Vzz is the tensor's principal value of largest size. A coupling is the size of eQVzz/h, for the isotope's tabulated quadrupole moment Q (Stone, IAEA, INDC(NDS)-0833, 2021). A site's number counts its element's sites in the structure's order.", "The gradients are those of the magnetic state, whose order, uneven filling of the orbitals or slight distortion can give a site a gradient or an asymmetry that the structure's symmetry forbids. Where it makes a site's atoms differ, the largest is given. An NQR line leaves out the hyperfine field of that order, which would split it.", "The remaining notes are on the crystal's structure and ground state.", "r²SCAN puts the magnetic metals Cr, Fe and Co too low in energy beside many of their compounds, so one that has been made can seem unstable, most of all where that element is among its competing phases.", "r²SCAN can give a metal moments that are too large, or that the real one lacks, and can choose the wrong order."], "caution": "Some of these results are doubtful; see the notes after them.", "structure": {"cell": {"a": 7.591, "b": 16.163, "c": 4.931}, "sites": [["Sc", "8j", 0.12, 0.1417, 0], ["Cr", "8g", 0, 0.309, 0.25], ["Cr", "8j", 0.2448, 0.4382, 0], ["Si", "4a", 0, 0, 0.25], ["Si", "8j", 0.0773, 0.5632, 0], ["Si", "8j", 0.2043, 0.7905, 0]], "relaxed_in": "r²SCAN", "starting_structure": "a calculated one from the Materials Project"}, "values": {"sites": {"Sc": {"Vzz_1e21_V_per_m2": 1.39, "asymmetry": 0.92, "Vzz_axis": "towards a neighbouring Si", "isotope": "45Sc", "quadrupole_coupling_size_MHz": 7.42, "highest_NQR_line_MHz": 1.44}, "Cr1": {"Vzz_1e21_V_per_m2": 3.58, "asymmetry": 0.7, "isotope": "53Cr", "quadrupole_coupling_size_MHz": 13.0, "highest_NQR_line_MHz": 7.0}, "Cr2": {"Vzz_1e21_V_per_m2": -4.71, "asymmetry": 0.38, "isotope": "53Cr", "quadrupole_coupling_size_MHz": 17.1, "highest_NQR_line_MHz": 8.75}, "Si1": {"Vzz_1e21_V_per_m2": 3.23, "asymmetry": 0.02}, "Si2": {"Vzz_1e21_V_per_m2": 4.36, "asymmetry": 0.8}, "Si3": {"Vzz_1e21_V_per_m2": 3.01, "asymmetry": 0.51}}}, "ground_state": {"method": "r²SCAN", "program": "dft", "energy_above_hull_meV_per_atom": 3, "magnetic_order": "antiferromagnetic"}, "notes_on_the_results": {"notes": ["At Cr1, Cr2, Si1, Si2 and Si3, a coarser mesh of k-points may change the gradient by up to a quarter, or by 0.04 × 10²¹ V/m² where it is small.", "Where the asymmetry is near 1, Vzz's sign and axis say little.", "The remaining notes are on the crystal's structure and ground state.", "In its magnetic order, a distortion shifts atoms by up to 0.01 Å, which is averaged out in the structure that is given."]}, "run_times": {"this_property": ["r²SCAN single point with electric field gradients, 2 runs (22 atoms, spin-polarised): 3.4 min (320 k-points) and 5.9 min (648 k-points) on 16 vCPUs (AMD EPYC)."]}}